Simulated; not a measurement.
{"property": "XPS core-level shifts at a defect", "host": "silicon", "formula": "Si", "space_group": "Fd-3m", "defect": "As on a site of Si next to Sb on a site of Si", "symbol": "As_Si–Sb_Si(0)", "charge": 0, "series": ["Core-level shifts of Sb in silicon", "Core-level shifts of As in silicon", "Core-level shifts of the host's atoms around a guest on a site of Si next to Sb on a site of Si in silicon"], "method": "Every value is calculated by DFT, and not measured, in the plane-wave PAW program VASP 6.6.1. The cell has 216 sites, on a lattice from r²SCAN in our DFT code, with one mean-value k-point, a cutoff of 320 eV and the PAW files As_GW, Sb_d_GW and Si_GW. The start is the lowest state of this charge in an earlier search of many sites, shapes and spins, in r²SCAN and HSE06. Its relaxation is in the meta-GGA r²SCAN, as a closed shell. That state's bonds, charges and core levels are used to choose at most three atoms, within 5.5 Å of the defect. On that structure, r²SCAN, the screened hybrid HSE06 and the GGA PBEsol give each one's binding energy as the difference of two total energies (ΔSCF), without and with a whole core hole. Its electron leaves the cell, the valence electrons relax, and the atoms and the other core electrons are held. The hole has no spin, and there is no spin–orbit coupling. Such an energy holds a constant of the PAW file, so only its shift is given, from a reference in the same supercell. Our own code aligns each cell with the perfect one by its far atoms' core levels, and takes out the potential of a charged defect's images, as Kumagai and Oba's point charges (Phys. Rev. B 89, 195205) in the crystal's calculated static permittivity. The warm-ups start from neutral atoms' density, which in a charged cell draws a harmless warning from VASP's mixer (BRMIX).", "definitions": "A positive shift is to a higher binding energy. It's that between two peaks of one sample, with one Fermi level, in the limit of few defects. A defect that moves the Fermi level also moves all the peaks together, which isn't counted. A charged defect's own potential is counted, with no screening by free carriers or by a nearby defect of the other sign. The initial-state part is from the Kohn–Sham core level in the ground state, and the screening part is the rest, which is negative where the electrons screen the hole better than at the reference. The final state is the one that an SCF with a closed shell reached, and there are no satellites, widths or intensities. Few atoms lie beside a dilute defect, so a shift doesn't show that its peak could be seen. A small v is a vacancy.", "lab_check": "This method missed its lab check, whose mark was a mean miss of 25%. On 36 shifts of a host's atom with one or two known bonds changed, r²SCAN's mean miss was 0.63 eV, or 56% of the measured shifts' mean size (59% in HSE06 and 52% in PBEsol). Of the 34 that were measured at 0.3 eV or more, it gave 33 the right sign and 1 almost no shift, but it gave the smaller shift of Si–H in silicon the wrong sign. All are lines of O, C, Si, Ge or As, so no metal's line was checked, and none was measured at a lone defect in a bulk crystal. They are of the same bond at a surface, at an interface or in a film, where its strain, screening and charge differ. Our shift was too large in 13 of the 14 where our defect was charged (mostly O–H), and too small in 15 of the 22 where it was neutral. On 6 shifts between two forms of a guest, mostly in heavily doped or implanted samples, r²SCAN's mean miss was 2.55 eV (89%), with every sign right. Most of that miss is from two shifts in SiO₂ between forms of opposite charge, which it made about 2.5 times too large.", "known_error": "In our tests in r²SCAN, a cell about twice as large moved 35 shifts at 16 charged defects by a mean 0.02 eV (1.5% of their mean size) and at most 0.08, and 12 shifts at 6 neutral ones by a mean 0.04 eV (6%) and at most 0.15, at a deep defect in silicon. A cutoff of 600 eV with harder PAW files for the light elements moved 20 shifts by a mean 0.01 eV (0.7%). Like atoms' core levels in the perfect cells differ by up to 0.04 eV, and mostly by under 0.01, so a shift of under 0.1 eV means little. Searching 61 defects again, with three times the random moves, found a lower state at 7 of their 183 stable charges (4%).", "notes": ["With one k-point, atoms that should be alike beside a deep defect in silicon can differ in their places and shifts, and the most shifted of them is the one given. ", "This PAW file for As freezes the shallow 3d shell that holds the hole, which can put its shifts off, above all beside O or F. ", "In our tests on a few gas molecules, the frozen core of this PAW file for Si made Si 2p shifts about 10% larger than all-electron ΔSCF's in PySCF with bonds to F or Cl, and about 20% with bonds to O."], "lines": [{"line": "Sb 3d", "atom": "Sb1", "which": "the defect's own Sb", "neighbours_in_r²SCAN": "3 Si at 2.56 to 2.57 Å and 1 As at 3.26 Å", "against": "the line of Sb_Si(+1) in the same crystal", "shift_eV": {"r²SCAN": -1.14, "HSE06": -1.16, "PBEsol": -1.02}, "agreement_between_methods": "The three methods agree on the sign. They span 0.14 eV, or 13% of their mean size.", "parts_in_r²SCAN_eV": {"initial_state": -1.13, "screening": -0.01}, "alignment_and_images_included_in_r²SCAN_eV": -0.21, "reference_sites_in_r²SCAN": [{"neighbours": "4 Si at 2.56 Å"}]}, {"line": "As 3d", "atom": "As2", "which": "the defect's own As", "neighbours_in_r²SCAN": "3 Si at 2.35 to 2.36 Å", "against": "the line of As_Si(+1) in the same crystal", "shift_eV": {"r²SCAN": -1.42, "HSE06": -1.47, "PBEsol": -1.23}, "agreement_between_methods": "The three methods agree on the sign. They span 0.24 eV, or 17% of their mean size.", "parts_in_r²SCAN_eV": {"initial_state": -1.2, "screening": -0.22}, "alignment_and_images_included_in_r²SCAN_eV": -0.19, "reference_sites_in_r²SCAN": [{"neighbours": "4 Si at 2.42 Å"}]}, {"line": "Si 2p", "atom": "Si5", "which": "the Si whose bonds the defect changes most, or one of several such, which is on or near a site of its own, 2.4 Å from the nearest part of the defect", "neighbours_in_r²SCAN": "3 Si at 2.35 Å and 1 As at 2.36 Å", "against": "the line of Si in the perfect crystal", "shift_eV": {"r²SCAN": 0.22, "HSE06": 0.22, "PBEsol": 0.21}, "agreement_between_methods": "The three methods agree on the sign. They span 0.01 eV, or 5% of their mean size.", "parts_in_r²SCAN_eV": {"initial_state": 0.32, "screening": -0.1}, "alignment_and_images_included_in_r²SCAN_eV": 0.02, "reference_sites_in_r²SCAN": [{"neighbours": "4 Si at 2.36 Å"}]}], "structure_in_r²SCAN": {"shape": "One Sb lies on a 4-fold site of Si, with 3 Si at 2.56 to 2.57 Å and 1 As at 3.26 Å. One As lies between the sites, with 3 Si at 2.35 to 2.36 Å. A 4-fold site of Si is empty, 2.14 Å from the Sb and 1.12 Å from the As. Those two atoms are 3.26 Å apart.", "largest_force_eV_per_Å": 0.02, "triplet_above_the_closed_shell_at_this_structure_and_k_point_eV": 0.82, "nearest_and_most_shifted_atoms": {"columns": "atom, x, y and z (Å from the defect's middle), and initial-state shift (eV; As 3d, Sb 3d and Si 2p) from its own site in the perfect crystal, or for one of the defect's own atoms from its reference", "rows": ["Sb1 1.033 -1.053 -1.032 -1.13", "As2 -0.836 0.854 0.836 -1.20", "Si3 1.220 1.655 1.654 +0.31", "Si4 -1.654 1.655 -1.220 +0.31", "Si5 -1.648 -1.208 1.648 +0.32", "Si6 2.617 -2.616 0.230 +0.10", "Si7 -0.230 -2.615 -2.617 +0.10", "Si8 2.606 0.231 -2.605 +0.13", "Si9 -2.978 2.978 0.194 -0.06", "Si10 -0.194 2.978 2.978 -0.06", "Si11 -2.978 0.196 2.978 -0.05", "Si12 -1.564 4.286 1.564 -0.01", "Si13 -4.288 1.565 1.564 -0.01", "Si14 -1.564 1.565 4.288 -0.01", "Si15 -0.171 -2.528 2.912 +0.10", "Si16 -2.912 -2.528 0.171 +0.10", "Si17 -4.331 4.330 -1.163 -0.15", "Si18 1.163 4.330 4.331 -0.15", "Si19 -4.328 -1.161 4.328 -0.14"]}, "references": {"As_Si(+1)": "One As lies on a 4-fold site of Si, with 4 Si at 2.42 Å.", "Sb_Si(+1)": "One Sb lies on a 4-fold site of Si, with 4 Si at 2.56 Å."}, "primitive_cell_Å": ["0.0000 2.7221 -2.7221", "-2.7221 -2.7221 0.0000", "0.0000 2.7221 2.7221"], "supercell_matrix": [[-3, -6, -3], [-3, 0, 3], [-3, 0, -3]], "nearest_image_Å": 16.3}, "run_times": ["r²SCAN relaxation in VASP, with core levels and a triplet's single point, 2 runs (216 atoms): 1,178 to 1,185 s each on 16 vCPUs (Intel Xeon).", "r²SCAN relaxation of the perfect cell in VASP, with core levels and Bader charges (216 atoms): 466 s on 16 vCPUs (AMD EPYC).", "r²SCAN relaxation in VASP, with core levels, a triplet's single point and Bader charges (216 atoms): 805 s on 16 vCPUs (AMD EPYC).", "r²SCAN single point in VASP, and its Bader charges in critic2 (216 atoms): 447 s on 16 vCPUs (Intel Xeon).", "r²SCAN single points without a core hole and with each, in VASP, from a semilocal warm-up, 4 runs (216 atoms): 488 to 1,127 s each on 16 vCPUs (AMD EPYC, Intel Xeon).", "HSE06 single point without a core hole, in VASP, from a semilocal warm-up, 4 runs (216 atoms): 1,251 to 2,063 s each on 16 vCPUs (AMD EPYC, Intel Xeon).", "HSE06 single point with a core hole, in VASP, from a semilocal warm-up, 6 runs (216 atoms): 870 to 2,431 s each on 16 vCPUs (AMD EPYC, Intel Xeon).", "PBEsol single points without a core hole and with each, in VASP, from a semilocal warm-up, 4 runs (216 atoms): 297 to 763 s each on 16 vCPUs (AMD EPYC).", "PBEsol single point without a core hole, in VASP, from a semilocal warm-up (216 atoms): 156 s on 16 vCPUs (AMD EPYC)."]}